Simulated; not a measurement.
{"formula": "Ba3In2", "space_group": "I4/mmm", "property": "orbital make-up of the electronic states", "method": {"name": "r²SCAN, with Löwdin's projections of the states", "program": "our DFT code", "known_error": "In our tests on 61 crystals, our DFT code and VASP agreed within 0.05 eV on a centre and 1 point on a share nine times in ten, but another choice of orbitals often changes a share by 10 to 60% of itself, and typically moves a centre by 0.1 eV, or by 0.3 for an early metal's d and 0.7 for a metal's p."}, "notes": ["Our DFT code projects the states on free atoms' orbitals, made orthogonal by Löwdin's method, and our own script averages over energy, so counts and shares are approximate.", "A shell's centre is the mean energy of the middle 80% of its filled states, over all its element's atoms, and its marks are the means around their 10% and 90% points. Its count includes its share of the bonds, so a formally empty shell has one too.", "Energies are from the Fermi level, and states are counted down to −17 eV. A shell may have gaps between its marks, so its centre is a mean and needn't be a level. Weight in a distant band can pull a mark far out, and the centre too.", "Densities of states are of both spins, and are converged to about 5%, except beside narrow peaks and in dips. Those at the Fermi level are averaged over about 0.1 eV, so beside a steep edge they take in its tail.", "The rest of the states lies in shells that aren't named, such as most elements' outer s, or in no orbital, as between the atoms. Most metals' empty p shells aren't projected on, so their neighbours' counts and shares take in part of that weight.", "The empty d shell of Ba is projected on for the shares, and not for the counts.", "The d shell of Ba is wide enough to take in part of the neighbours' states, so its weight at the Fermi level can be too high.", "These states are calculated without spin–orbit coupling, which would split Ba 5p and In 5p."], "caution": "The crystal's structure or ground state is in some doubt; see the notes after the results.", "values": {"filled_shells": {"Ba 5p": {"electrons_per_atom": 6.0, "centre_eV": -14.41, "lower_mark_eV": -14.8, "upper_mark_eV": -14.0}, "In 5s": {"electrons_per_atom": 1.7, "centre_eV": -5.07, "lower_mark_eV": -5.8, "upper_mark_eV": -3.4}, "In 5p": {"electrons_per_atom": 2.8, "centre_eV": -1.09, "lower_mark_eV": -4.3, "upper_mark_eV": -0.4}}, "states_at_the_fermi_level_per_eV_per_atom": 0.42, "mean_states_per_eV_per_atom_in_ranges_from_the_fermi_level": {"−1.5 to 0 eV": 0.9, "−0.3 to 0 eV": 0.51, "0 to 0.3 eV": 0.61, "0 to 1.5 eV": 1.06}, "shares_at_the_fermi_level_percent": {"Ba 5d": 50, "In 5p": 36, "In 5s": 4, "the rest": 10}, "states_at_the_fermi_level_per_eV_per_atom_of_its_element": {"Ba 5d": 0.35, "In 5s": 0.04, "In 5p": 0.38}}, "structure": {"cell": {"a": 4.295, "c": 24.356}, "sites": [["Ba", "2a", 0, 0, 0], ["Ba", "4e", 0, 0, 0.1697], ["In", "4e", 0, 0, 0.4126]], "relaxed_in": "r²SCAN", "starting_structure": "a calculated one from the Alexandria database"}, "ground_state": {"method": "r²SCAN", "program": "our DFT code", "energy_above_hull_meV_per_atom": 36, "magnetic_order": "antiferromagnetic"}, "notes_on_the_results": {"notes": ["Within 1.5 eV of the Fermi level the density of states, per eV and atom and averaged over about 0.1 eV, is highest (1.49) at the upper end of that range. Within 1.5 eV of the Fermi level it is lowest (0.41) at −0.05 eV.", "The remaining notes are on the crystal's structure and ground state.", "Another structure of this formula, one built by analogy with a form of Ba₃Sn₂, in space group P4_32_12, lies 33 meV per atom below the crystal.", "Only some starts reach its moments, and DFT often gives such a metal moments that the real one lacks, so this one's may not be real."]}, "run_times": {"this_property": ["Our DFT code, r²SCAN single point with density of states, 2 runs (10 atoms, 6×6×6 k-mesh, 11×11×11 k-mesh for the density of states, spin-polarised): 99 s to 1.8 min each on 16 vCPUs (AMD EPYC).", "Of these, the runs added for the analysis of the shells (methods run: r²SCAN) used 29 vCPU-minutes.", "Of these, the runs added for the analysis of the Fermi level (methods run: r²SCAN) used 26 vCPU-minutes.", "A calculation may also rest on runs that weren't added for it."]}}